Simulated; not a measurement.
{"step": "Ir(EtCp)(cod)* + O* → Ir(cyclo[CCH2CH2CHCHCH2CH2CH])(EtCp)* + OH*", "abbreviations": {"EtCp": "ethylcyclopentadienyl, C7H9", "cod": "1,5-cyclooctadiene, C8H12"}, "face": "Ir(100)", "about": "Part of a network of reactions for the thermal atomic layer deposition of Ir on itself. The slab was cut from the crystal at rev-vdW-DF2's lattice (a = 3.859 Å), and is 7.7 Å thick, with its lowest 60% of atoms held. In rev-vdW-DF2 its surface energy is 22% above that of the lowest face that was tried, (111). In rev-vdW-DF2's tests of this slab with Cl, CO and an adatom, a finer k-mesh than the energies' moved an energy of adsorption by up to 0.009 eV (0.5%), a wider cell (where the site was the same) by 0.02 eV (0.9%), and more held layers by 0.06 eV (3.3%), where the percentages are of those energies' mean size. This face is as it was cut. A real clean Ir(100) takes on a denser, nearly hexagonal top layer, which many adsorbates undo, and which wasn't calculated.", "method": "Plane-wave PAW DFT in our DFT code. rev-vdW-DF2 made the structures and vibrations, from starts that learned potentials proposed, and r²SCAN+rVV10, optB88-vdW and RPBE are single points on those structures. optB88-vdW is close kin to rev-vdW-DF2, so their agreement shows little, and RPBE has no dispersion, so it binds large fragments too weakly. A star marks what is adsorbed. Each fragment is alone in its cell on a clean face, where a film that grows is crowded and rough. Energies are electronic, with no zero-point energy unless they say so. The slab is Ir125, with its lowest 75 atoms held, in a cell of 1.86 nm² by 30 Å, with a dipole correction. Its k-mesh is 2×2 shifted for structures and 3×3 shifted for energies, which are extrapolated from a Gaussian smearing of 0.2 eV. Each energy had a search for lower electronic states. rev-vdW-DF2's also tested for a magnet, and the other methods have spin only where it found one. Wavenumbers are with the slab held still, so by the reduced mass the stretch of a bond to one of its atoms is too low, by up to about half where that atom is much the lighter. Reactants and products are each at their lowest found, and apart, from runs that aren't among those timed here. For a metal complex that any cycle doses, a whole silane, H2, O2, O3 and N2O, that is only among the forms in which it lands from the gas. Atoms count as bonded within 1.22 times the sum of their covalent radii plus 0.1 Å, and hollows of different stacking aren't told apart.", "search": "The learned potential PET-MAD began 18 scans and 40 guesses with the bonds half made, and refined the lowest, which it also tried at 24 other places. Another learned potential climbed from 32 copies of the lowest tops. DFT tried 4 of the lowest paths, and a lower one may exist. Moves between sites and conformers are taken to be faster than the step. One calculator jumped between all these structures, which is the likely cause of any warning on its trajectory's energy.", "known_errors": ["Against 15 barriers of small molecules on Ru, Rh, Ir and NiAl, derived from measurements (three are those of functionals that match molecular beams, one of them RPBE), the mean absolute error was 0.41 eV (46% of the mean size) in rev-vdW-DF2, 0.50 (55%) in r²SCAN+rVV10, 0.35 (39%) in optB88-vdW and 0.16 (18%) in RPBE. On average rev-vdW-DF2 put the 7 from the gas 0.56 eV (77%) too low, the 5 splittings on the surface 0.29 eV (31%) too low and the 3 recombinations 0.28 eV (22%) too high. In rev-vdW-DF2, 29 differences between them of over 0.2 eV (0.87 on average) were 58% off, and 86% had the right sign. So rev-vdW-DF2 missed our pass mark (0.2 eV and 25%, with differences under 50% off and 85% right in sign). RPBE met it. Trends between faces are barely tested. No measured case had a halogen, a precursor or a large ligand, or was on Mo or a silicide.", "In all 26 whole reactions that were checked against tabulated enthalpies (of metal halides, carbonyls and RuO₄), all four methods put the way from the gaseous precursor to the film too far uphill, by a mean 1.6 to 1.9 eV a molecule (47% to 57% of the mean size). Their spread doesn't show this error, and how it's shared among the steps is unknown.", "A random 162 steps were searched again on PET-MAD alone, about three times as hard and from another seed. In rev-vdW-DF2 its top was over 0.1 eV lower (about 14% of a typical barrier) in 24, and that much higher in 11. Only 10 of the lower ones were converged saddles that lead to the products, and those were at most 0.5 eV lower.", "As a test of the program alone, VASP made r²SCAN+rVV10 single points on the same structures for 1099 steps of smaller fragments without spin. Its barriers differed from our DFT code's by a mean 0.004 eV (0.6% of their mean size), and by at most 0.03."], "outcome": "The top is a saddle that was converged on DFT's forces, with a negative curvature along its mode. DFT relaxations from its two sides gave the structures before and after it. Those could stop at 0.05 eV/Å, so either may be a shelf and no true minimum.", "top_above_the_reactants_eV": {"r²SCAN+rVV10": 1.79, "optB88-vdW": 1.82, "RPBE": 1.81}, "reaction_energy_eV": {"rev-vdW-DF2": -3.53, "r²SCAN+rVV10": -4.01, "optB88-vdW": -3.29, "RPBE": -1.82, "range": "2.19 eV, 69% of their mean size (0.72 eV without RPBE)", "signs": "agree"}, "rates": {"about": "By transition-state theory, at kT/h over the highest in free energy of the top and the two sides, with no tunnelling, diffusion or count of equivalent paths. Where two fragments meet, a constant is per site, and is to be multiplied by both coverages. The adsorbate's atoms vibrate harmonically on a rigid slab, with imaginary modes and those under 50 cm⁻¹ raised to that, which understates the entropy of what is loosely bound.", "°C": [200, 300, 400], "forward": {"rev-vdW-DF2_zero_point_change_to_the_top_eV": -0.09, "rev-vdW-DF2_prefactor_over_the_top_at_300_°C_per_s": "6.2e+12", "log10_rate_constant_per_s": {"rev-vdW-DF2": [-5.8, -2.5, -0.2], "r²SCAN+rVV10": [-5.4, -2.2, 0.1], "optB88-vdW": [-5.7, -2.4, -0.1], "RPBE": [-5.6, -2.3, 0.0], "range": [0.4, 0.3, 0.3], "range_without_RPBE": [0.4, 0.3, 0.3]}}, "backward": {"rev-vdW-DF2_zero_point_change_to_the_top_eV": 0.02, "rev-vdW-DF2_prefactor_over_the_top_at_300_°C_per_s": "3.9e+14", "log10_rate_constant_per_s": {"rev-vdW-DF2": [-42.7, -32.6, -25.6], "r²SCAN+rVV10": [-47.4, -36.5, -28.9], "optB88-vdW": [-40.1, -30.5, -23.7], "RPBE": [-24.3, -17.5, -12.7], "range": [23.1, 19.0, 16.2], "range_without_RPBE": [7.3, 6.0, 5.2]}}}, "in_rev-vdW-DF2": {"apart": {"Ir(EtCp)(cod)*": "C to 1 Ir (×3)", "O*": "O to 2 Ir", "Ir(cyclo[CCH2CH2CHCHCH2CH2CH])(EtCp)*": "Ir to 4 Ir; C to 1 Ir (×8)", "OH*": "O to 2 Ir"}, "along_the_path": {"before": {"eV_against_the_top_on_the_structures_mesh": -1.95, "parting_C18–H19_Å": 1.1, "forming_H19–O38_Å": 3.96, "bonded": "C to 1 Ir (×3); O to 2 Ir"}, "top": {"eV_against_the_top_on_the_structures_mesh": 0.0, "parting_C18–H19_Å": 2.07, "forming_H19–O38_Å": 1.01, "bonded": "C to 1 Ir (×2); O to 2 Ir"}, "after": {"eV_against_the_top_on_the_structures_mesh": -0.34, "parting_C18–H19_Å": 4.47, "forming_H19–O38_Å": 0.98, "bonded": "C to 1 Ir (×3); O to 2 Ir"}}, "at_the_top": {"bonds_to_the_slab_Å": {"C14–Ir(s)": [2.3], "C16–Ir(s)": [2.2], "O38–Ir(s)": [2.08, 2.1]}, "own_bonds_Å": {"C2–C6": 1.53, "Ir1–C9": 2.32, "C6–C9": 1.49, "Ir1–C10": 2.31, "C9–C10": 1.43, "Ir1–C12": 2.26, "C10–C12": 1.43, "Ir1–C14": 2.2, "C12–C14": 1.45, "Ir1–C16": 2.4, "C9–C16": 1.47, "C14–C16": 1.49, "Ir1–C18": 1.99, "Ir1–C20": 2.18, "C18–C20": 1.41, "C20–C22": 1.52, "C22–C25": 1.54, "Ir1–C28": 2.12, "C25–C28": 1.54, "Ir1–C30": 2.13, "C28–C30": 1.44, "C30–C32": 1.52, "C18–C35": 1.49, "C32–C35": 1.55}, "bader_charge_e": -0.17, "bader_charges_e": {"Ir1": 0.59, "C2": 0.02, "C6": 0.06, "C9": -0.07, "C10": -0.08, "C12": -0.07, "C14": -0.24, "C16": -0.14, "C18": -0.24, "C20": -0.08, "C22": 0.05, "C25": 0.05, "C28": -0.09, "C30": -0.09, "C32": 0.05, "C35": 0.05, "O38": -1.02}, "work_function_eV": {"clean": 5.81, "with_it": 4.11}, "d_band_centre_of_the_bonded_atoms_when_clean_eV": -2.03, "moment_of_the_cell_μB": 0.28, "largest_move_of_a_slab_atom_Å": 0.13, "wavenumbers_cm-1": "50i 30 36 48 58 74 84 104 118 131 133 149 163 178 229 234 242 267 276 294 329 349 363 383 406 410 420 450 468 490 524 544 561 603 615 651 698 726 753 776 783 789 795 805 840 843 860 867 870 886 903 914 941 954 964 972 980 985 999 1026 1032 1038 1049 1058 1120 1152 1156 1160 1167 1177 1190 1230 1239 1258 1261 1284 1287 1298 1303 1322 1335 1350 1361 1390 1401 1407 1417 1420 1428 1431 1432 1437 1456 2580 2839 2875 2905 2912 2922 2923 2939 2945 2954 2955 2964 2976 2985 2991 2995 3016 3020 3034 3125 3149", "structure_Å": "Ir1 0.00 0.00 4.29; C2 -0.55 3.78 3.61; H3 -0.85 4.80 3.90; H4 -0.07 3.86 2.62; H5 0.21 3.42 4.32; C6 -1.76 2.85 3.57; H7 -2.47 3.23 2.81; H8 -2.30 2.85 4.53; C9 -1.45 1.44 3.19; C10 -2.19 0.29 3.60; H11 -3.06 0.31 4.26; C12 -1.64 -0.88 3.00; H13 -2.00 -1.90 3.09; C14 -0.52 -0.46 2.19; H15 0.35 -1.13 1.90; C16 -0.46 1.03 2.17; H17 0.51 1.55 2.22; C18 1.94 -0.35 4.51; H19 2.21 0.08 2.50; C20 1.40 -1.66 4.51; H21 1.35 -2.25 3.59; C22 1.19 -2.42 5.81; H23 0.44 -3.20 5.61; H24 2.11 -2.94 6.12; C25 0.69 -1.46 6.91; H26 0.09 -2.03 7.64; H27 1.54 -1.05 7.47; C28 -0.16 -0.30 6.38; H29 -1.22 -0.34 6.67; C30 0.38 1.02 6.12; H31 -0.30 1.86 6.26; C32 1.85 1.36 6.28; H33 2.12 1.41 7.35; H34 2.02 2.36 5.87; C35 2.76 0.34 5.55; H36 3.60 0.86 5.07; H37 3.22 -0.40 6.24; O38 2.58 0.11 1.56; Ir(s) -0.46 -1.28 0.04; Ir(s) -0.47 1.51 0.03; Ir(s) 2.35 -1.34 0.08; Ir(s) 2.34 1.58 0.08"}}, "notes": ["Ir(EtCp)(cod)* is taken as it lands from the gas, with no full bond from its Ir to the slab. A form with one may be much lower, and may be the one in which it lands on another face.", "Whatever has over nine atoms other than H is in a wider cell than the rest. Each energy is taken against its own cell's clean slab."], "doubts": ["Some of these results are doubtful; see the notes after them."], "notes_on_the_results": {"doubts": ["Ir(cyclo[CCH2CH2CHCHCH2CH2CH])(EtCp)* has a ring that lies on the slab, and holds its Ir by only one carbon, so it's well on the way to splitting.", "The minimum just before the top, with the reactants side by side, lies 0.12 eV below them apart, so the barrier from there is that much higher."]}, "run_times": ["a search for a fragment's poses with the learned potential PET-MAD (162 atoms): 2,033 s on 16 vCPUs (AMD EPYC).", "a search for a step's saddles with the learned potential PET-MAD (163 atoms): 4,566 s on 16 vCPUs (Intel Xeon).", "rev-vdW-DF2 search for a saddle and its ends in our DFT code, with the learned potential PET-MAD choosing the steps, 2 runs (163 atoms): 5,840 to 8,147 s each on 16 vCPUs (AMD EPYC, Intel Xeon).", "rev-vdW-DF2 relaxation of a slab in our DFT code (125 atoms): 186 s on 16 vCPUs (Intel Xeon).", "a run of our DFT code that needed more memory, 2 runs (125 to 163 atoms): 231 to 494 s each on 16 vCPUs (AMD EPYC, Intel Xeon).", "rev-vdW-DF2 single point on a slab in our DFT code, with a search for lower electronic states, 2 runs (125 to 163 atoms): 959 to 1,473 s each on 32 vCPUs (AMD EPYC, Intel Xeon).", "r²SCAN+rVV10 single point on a slab in our DFT code, with a search for lower electronic states (125 atoms): 1,051 s on 16 vCPUs (Intel Xeon).", "optB88-vdW single point on a slab in our DFT code, with a search for lower electronic states (125 atoms): 213 s on 16 vCPUs (AMD EPYC).", "RPBE single point on a slab in our DFT code, with a search for lower electronic states (125 atoms): 152 s on 16 vCPUs (AMD EPYC).", "rev-vdW-DF2 single point on a slab in our DFT code, with a search for lower electronic states (125 atoms): 294 s on 16 vCPUs (Intel Xeon).", "searches for saddles and their ends with a learned potential, and not DFT (163 atoms): 32 s on one shared H100.", "r²SCAN+rVV10 single point on a slab in our DFT code, with a search for lower electronic states (163 atoms): 747 s on 32 vCPUs (AMD EPYC).", "optB88-vdW single point on a slab in our DFT code, with a search for lower electronic states (163 atoms): 1,722 s on 32 vCPUs (Intel Xeon).", "RPBE single point on a slab in our DFT code, with a search for lower electronic states (163 atoms): 546 s on 32 vCPUs (AMD EPYC).", "rev-vdW-DF2 force constants of an adsorbate by finite differences in our DFT code, 7 runs (163 atoms): 1,453 to 5,963 s each on 16 vCPUs (AMD EPYC, Intel Xeon)."]}